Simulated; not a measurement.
{"formula": "Si", "space_group": "Pbam", "property": "refractive index and optical absorption", "method": {"name": "r²SCAN by independent particles, moved to HSE06's gap, without excitons, local fields, phonons or spin–orbit coupling", "program": "dft", "known_error": "In our tests on 54 crystals with direct gaps over 1.2 eV, it missed the refractive index measured below the gap by 3% on average, while Abbe numbers were about a quarter too high, and absorption near the edge was often only half the measured."}, "notes": ["The onsets share the error of HSE06's gap. In our tests on 150 semiconductors to which it gave 1 to 4 eV, HSE06 missed the measured gap by 0.3 eV on average, and was up to about 1 eV too narrow in ionic ones.", "Coordinates of k are in the reciprocal axes of the conventional cell.", "The remaining notes are on the crystal's structure and ground state.", "The gap in r²SCAN is typically 20 to 30% too narrow, by our tests."], "caution": "Some of these results are doubtful; see the notes after them.", "values": {"refractive_index_at_long_wavelengths": 3.36, "electronic_permittivity": 11.3, "refractive_index_at_589_nm": 3.91, "refractive_index_at_589_nm_by_polarisation": {"along a": 4.08, "along b": 3.85, "along c": 3.8}, "birefringence_at_long_wavelengths": 0.106, "birefringence_at_589_nm": 0.273, "abbe_number": null, "onset_of_direct_absorption_at_1_per_μm_eV": 2.13, "onset_above_band_gap_eV": 0.64, "onset_of_direct_absorption_at_10_per_μm_eV": 2.8, "direct_absorption_at_589_nm_per_μm": 0.78, "efficiency_of_an_ideal_solar_cell_0.5_μm_thick_by_direct_absorption_percent": 15.2}, "measured": ["Measured on Si (Fd-3m): electronic permittivity 12.", "Measured on Si (Fd-3m): electronic permittivity 12.1.", "Measured on Si (phase not stated): electronic permittivity 12 (optical dielectric constant).", "Measured on Si (Fd-3m): refractive index 3.48 (at 1550 nm).", "Measured on Si (Fd-3m): refractive index 3.45 (infrared).", "Measured on Si (Fd-3m): refractive index 3.42 (infrared).", "Measured on Si (diamond, Fd-3m): refractive index 3.45 (298 K).", "Measured on Si (diamond, Fd-3m): refractive index 3.476 (at 1543 nm, reflectance from nonlinear interferometer visibility).", "Measured on Si (Fd-3m): refractive index 3.5 (mid-infrared).", "Measured on Si (Fd-3m): refractive index 3.42 (mid-infrared).", "Measured on Si (Fd-3m): refractive index 3.42 (at 4000 nm)."], "structure": {"cell": {"a": 7.296, "b": 11.94, "c": 3.843}, "sites": [["Si", "4g", 0.0271, 0.1755, 0], ["Si", "4g", 0.1946, 0.3444, 0], ["Si", "4h", 0.1059, 0.0732, 0.5], ["Si", "4h", 0.1409, 0.4552, 0.5]], "relaxed_in": "r²SCAN", "starting_structure": "a calculated one from the Open Quantum Materials Database"}, "ground_state": {"method": "r²SCAN", "program": "dft", "energy_above_hull_meV_per_atom": 75, "magnetic_order": "none"}, "notes_on_the_results": {"notes": ["Every transition is moved up by 0.37 eV, which makes the least direct gap 1.64 eV, as in HSE06. The band gap in HSE06 is 1.50 eV, and without phonons nothing is absorbed between the two.", "The transition across r²SCAN's least direct gap, at a point near k = (0.33, 0, 0), is forbidden or nearly so: its Kane energy 2|p|²/m is under 0.01 eV. The first transition at that point whose mean Kane energy is 1 eV or more lies 1.04 eV higher.", "Direct absorption that is under 1 per μm, but can still matter in a thick piece, begins at the least direct gap of 1.64 eV.", "Some polarisation reaches 1 per μm at 2.11 eV, and at 2.21 eV all of them do, a spread of 0.09 eV. By axis, it is first reached at 2.11 eV along a, 2.16 eV along b and 2.21 eV along c.", "Up to 9 eV, the mean ε₂, smoothed by 0.1 eV, has a peak of 30 at 4.2 eV.", "Light of 589 nm lies above the direct gap, so the index there is the real part of a complex one, which we haven't tested and which can change fast with the wavelength. The mean index rises by 0.4712 from 656 to 486 nm, for an Abbe number of 6.2, which doesn't count, since the crystal absorbs at or near those wavelengths.", "Sunlight (AM1.5G) offers 29.1 mA/cm² above the band gap of 1.50 eV, of which a film 500 nm thick on a mirror, with no reflection at its front, absorbs 14.0 by direct transitions. With only the radiative loss of a perfect absorber with that gap, a film's efficiency would be 15.2%.", "The remaining notes are on the crystal's structure and ground state.", "The crystal lies 75 meV per atom above another structure of this formula, a measured one (COD 4104917) in space group Fd-3m."]}, "run_times": {"this_property": ["HSE06 single point with band energies (16 atoms, 48 k-points, bands at 3 k-points): 18 s on 16 vCPUs (AMD EPYC).", "r²SCAN single point with independent-particle optics (16 atoms, 60 k-points, 30-point k-mesh for the optics, 96 bands, k·p interpolation between the k-points): 36 s on 4 vCPUs (Intel Xeon).", "r²SCAN single point with independent-particle optics (16 atoms, 60 k-points, 1 k-point for the optics, 23 empty bands): 9 s on 4 vCPUs (Intel Xeon).", "Together these used 7.8 vCPU-minutes."]}}